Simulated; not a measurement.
{"material": "amorphous Si₇₆Al₂₄ oxide", "nominal_atomic_percent": {"Al": 8.33, "O": 65.28, "Si": 26.39}, "how_its_cells_were_made": "The learned potential PET-MAD-S 1.6 cooled 6 melts of about 98 atoms (starting temperature 4000 to 4500 K) at 89 to 99 K/ps, with its pressure corrected to DFT's, to 45% of their starting temperature, and then to 300 K in a few ps. VASP, in r²SCAN+rVV10 without spin, then relaxed each glass's atoms and volume at 0 K. Springs kept the hot anions from pairing. So fast a quench leaves more disorder than a real glass has, and the composition may really crystallise or unmix.", "cell": "Number 6 of 6. One cell's values scatter about the glass's.", "atoms_in_the_cell": {"Al": 8, "O": 64, "Si": 26}, "structure": {"method": "A learned potential's quench, last relaxed in r²SCAN+rVV10 by our DFT code.", "cubic_cell_side_angstrom": 11.352, "positions_angstrom": {"Al": [[9.43, 10.97, 11.04], [7.4, 7.51, 7.22], [3.16, 6.02, 6.83], [1.96, 3.72, 6.44], [9.86, 6.97, 0.77], [3.03, 7.28, 9.71], [10.39, 3.02, 2.24], [2.67, 0.92, 7.44]], "O": [[6.92, 6.01, 7.93], [2.61, 8.91, 10.13], [3.7, 11.31, 10.6], [9.56, 7.4, 10.49], [1.31, 2.13, 7.0], [10.47, 8.82, 6.03], [5.59, 0.91, 0.76], [6.9, 7.85, 10.25], [8.59, 3.58, 9.93], [8.84, 8.14, 8.14], [10.0, 1.68, 3.17], [4.13, 10.02, 8.3], [11.06, 11.15, 10.31], [6.35, 6.21, 0.88], [7.04, 1.43, 2.84], [2.36, 8.31, 1.68], [1.91, 11.12, 8.72], [9.41, 10.24, 1.29], [10.9, 10.92, 4.53], [8.34, 0.27, 4.73], [11.26, 7.47, 1.54], [7.33, 3.02, 0.78], [5.49, 6.74, 5.02], [3.8, 2.08, 8.08], [5.09, 3.09, 2.14], [3.3, 0.31, 5.97], [11.07, 6.83, 7.58], [8.76, 4.2, 7.45], [6.16, 8.62, 7.57], [4.22, 8.94, 5.86], [1.54, 6.42, 9.63], [8.97, 5.55, 1.28], [3.73, 4.26, 6.72], [3.59, 1.67, 3.78], [3.85, 10.49, 1.78], [8.28, 7.88, 1.64], [10.28, 1.82, 5.74], [1.64, 6.22, 3.1], [4.47, 6.64, 10.39], [0.0, 4.25, 2.8], [4.29, 8.34, 3.34], [6.12, 3.53, 7.82], [5.0, 8.44, 0.78], [3.67, 7.37, 7.93], [10.84, 4.79, 9.12], [11.09, 0.11, 7.55], [7.32, 5.92, 3.32], [5.61, 0.0, 4.52], [9.45, 8.94, 3.64], [1.55, 4.14, 4.88], [10.41, 2.44, 8.34], [6.99, 4.7, 5.61], [0.7, 8.6, 3.81], [8.55, 1.07, 10.89], [11.31, 9.17, 8.55], [8.57, 9.87, 10.01], [7.95, 7.18, 5.62], [5.12, 2.21, 5.8], [2.61, 3.86, 2.53], [1.61, 5.17, 7.43], [10.02, 2.93, 0.62], [3.0, 6.76, 5.31], [3.11, 1.61, 1.23], [7.24, 10.09, 2.87]], "Si": [[4.2, 7.7, 4.8], [6.98, 6.15, 4.86], [3.58, 2.6, 2.44], [4.06, 0.38, 0.76], [4.6, 8.75, 7.4], [8.42, 8.33, 9.86], [5.69, 7.28, 11.2], [4.76, 2.99, 7.16], [1.13, 7.65, 2.54], [8.63, 2.61, 11.24], [9.62, 3.79, 8.74], [9.86, 0.82, 4.5], [7.04, 0.1, 3.75], [10.75, 9.3, 4.5], [0.55, 5.83, 8.54], [6.28, 2.12, 1.6], [7.65, 6.29, 1.81], [1.44, 4.64, 3.36], [11.04, 1.65, 7.12], [3.87, 8.87, 1.87], [4.4, 0.98, 5.0], [3.14, 10.27, 9.55], [10.42, 8.28, 7.53], [7.2, 4.61, 7.23], [8.6, 9.37, 2.34], [0.22, 10.71, 8.9]]}}, "density": {"method": "The volume that VASP's r²SCAN+rVV10 gave after the learned potential's quench.", "known_error": "It was 4% from the measured density (root mean square) in 45 oxide glasses and dense films.", "g_per_cm3": 2.24}, "thermal_conductivity": {"method": "Calculated by the harmonic theory of Allen and Feldman, in r²SCAN+rVV10 without spin, by our plane-wave PAW DFT code. That relaxed the cell's atoms again at its volume, to 0.003 eV/Å, and found its force constants by perturbation theory, at 500 eV and Γ. They were interpolated to 4×4×4 wavevectors, with the long-ranged forces of the Born charges. A mode's diffusivity sums its couplings to the others by the heat flux, and we gave that sum's delta function a Gaussian's standard deviation of 1.5 meV, which is four spacings of the lower half of the modes. The modes have Bose–Einstein statistics, and the structure is frozen at every temperature. Anharmonicity, the long free paths of sound waves, any electrons' heat and a film's interfaces are left out.", "known_error": "It usually reads low, and it failed its check on films. For about 55 bulk oxide glasses at room temperature, it gave a median 0.8 of the measured value, and 0.65 to 1.1 for eight in ten. About a quarter of those were measured as diffusivities, which we multiplied by our own heat capacities. For 19 oxide and nitride films the median was 0.8 too, but that range was 0.5 to 1.6, and it predicted the changes between one laboratory's films no better than assuming none. In–Zn and In–Ga–Zn oxides read 0.45 to 0.75, and no oxide of Hf or Zr could be checked. Other temperatures are nearly unchecked, and the cold values can be much lower still, as Si₃N₄'s was at 100 K.", "at_300_k_w_per_m_k": 0.896, "along_x_y_and_z_at_300_k_w_per_m_k": [0.933, 0.798, 0.957], "by_temperature_w_per_m_k": {"100 K": 0.453, "150 K": 0.622, "200 K": 0.741, "250 K": 0.829, "300 K": 0.896, "400 K": 0.99, "500 K": 1.05, "600 K": 1.09}}, "dielectric_response": {"method": "Perturbation theory in r²SCAN+rVV10 by our DFT code, on a shifted 2×2×2 mesh, with the ions' part from the harmonic modes at Γ. One soft mode can dominate that part in a cell.", "known_error": "These weren't themselves checked against measurements. In 356 oxide cells both constants were a median 2% above those of a method in VASP, whose static constant erred by about 25% against measured oxides. That one was 1.6 to 1.8 times too high for five of nine films with much La or Zr, and only 0.4 to 0.6 of the four highest measured constants, those of Nb₂O₅, SrTa₂O₆, LaLuO₃ and a bismuth borate.", "electronic_dielectric_constant": 2.18, "static_dielectric_constant": 4.14, "mean_born_charges_e": {"Al": 2.59, "O": -1.62, "Si": 3.18}}, "run_times": ["r²SCAN+rVV10 relaxation, perturbation theory with a field and Allen–Feldman sums in our DFT code (98 atoms): 398 s on 16 vCPUs (AMD EPYC)."]}